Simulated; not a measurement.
{"formula": "ScCoB4", "space_group": "Pbam", "property": "pair of antisites", "of": {"defect": "B and Co on each other's sites", "charge": 0}, "method": {"name": "r²SCAN supercell, relaxed in a fixed cell", "program": "dft", "known_error": "It wasn't checked against measurement; in our tests larger cells changed it by up to 0.52 eV, and may change it by more where the two atoms aren't neighbours or leave their sites."}, "notes": ["Two nearby atoms of unlike elements, from among B, Co and Sc, were exchanged in a supercell of 96 atoms that repeats every 8.6 Å, and all atoms were relaxed in the fixed cell.", "An element's sites are numbered in the order in which the structure lists them."], "values": {"energy_to_exchange_two_nearby_atoms_eV": 3.9}, "structure": {"cell": {"a": 5.757, "b": 11.142, "c": 3.204}, "sites": [["Sc", "4g", 0.13, 0.1497, 0], ["Co", "4g", 0.1363, 0.41, 0], ["B", "4h", 0.0215, 0.6936, 0.5], ["B", "4h", 0.1133, 0.5477, 0.5], ["B", "4h", 0.1353, 0.9684, 0.5], ["B", "4h", 0.2115, 0.814, 0.5]], "relaxed_in": "r²SCAN", "starting_structure": "a calculated one from the Materials Project"}, "ground_state": {"method": "r²SCAN", "program": "dft", "energy_above_hull_meV_per_atom": 0, "magnetic_order": "none"}, "notes_on_the_results": {"notes": ["The cheapest pair that stays exchanged is B4–Co (2.12 Å), whose exchange takes 3.90 eV.", "The mean distance to the atoms that were nearest to each site goes from 1.76 to 1.96 Å with Co on B4's site (3 B, which end at 1.87 to 2.13 Å) and from 2.18 to 2.26 Å with B on Co's site (9 B and 1 Co, which end at 1.72 to 2.97 Å). Those atoms are each site's nearest before the swap, and needn't be so afterwards. The distances that shorten by 0.4 Å or more, to under 3.6 Å, are 2 B–Co from 2.79 to 2.34 Å, 1 B–Co from 3.20 to 2.68 Å, 1 Co–Co from 4.24 to 3.57 Å and 1 B–Co from 3.66 to 3.24 Å. In all, 1 B and 1 Co move by 0.6 to 0.7 Å.", "A learned potential (PET-OMat) gave DFT its first guesses, and found no other low minimum by pushing the atoms around this pair, leaving aside any in which it goes back. Also relaxed: B2–Co (2.20 Å), 0.35 eV higher; B1–Co (2.17 Å) from a pushed guess, 0.46 eV higher; B1–Co (2.17 Å) from its first guess, 0.67 eV higher; B3–Co (2.17 Å), 0.70 eV higher; B2–Co (2.22 Å), 1.33 eV higher; B2–Sc (3.89 Å), 6.34 eV higher; B2–Sc (3.99 Å) from a pushed guess, 6.60 eV higher; B2–Sc (4.03 Å), 6.63 eV higher; B4–Sc (4.10 Å), 6.69 eV higher; B2–Sc (3.99 Å) from its first guess, 6.86 eV higher; B4–Sc (4.14 Å), 6.98 eV higher; B1–Sc (4.11 Å), 7.07 eV higher; and 1 more. Part of that comparison is only on the relaxation's coarser k-points. B2–Sc (2.46 Å), B1–Sc (2.61 Å), B1–Sc (2.53 Å), B4–Sc (2.57 Å), B3–Sc (2.58 Å) and B4–Sc (2.60 Å) don't count, since on relaxing one of the two atoms goes back to its own site. Further pairs were relaxed only with that potential, which puts Co–Sc (2.99 Å), Co–Sc (2.92 Å), Co–Sc (2.90 Å) and 2 more higher, though it can misrank them."]}, "run_times": {"this_property": ["The learned potential PET-OMat, relaxations of a supercell with an antisite pair, 2 runs (96 atoms): 88 s (14 defect positions) and 1.8 min (9 defect positions) on 16 vCPUs (AMD EPYC).", "r²SCAN relaxation in a fixed cell, 23 runs (96 atoms, 32 k-points): from 79 s (4 steps) to 7.2 min (30 steps) on 16 vCPUs (AMD EPYC), summing to 63 min.", "r²SCAN single point, 42 runs: from 25 s (24 atoms, 768 k-points) to 7.0 min (96 atoms, 32 k-points, spin-polarised) on 16 vCPUs (AMD EPYC), summing to 2.9 h.", "r²SCAN single point (24 atoms, 128 k-points): 19 s on 4 vCPUs (AMD EPYC).", "Together these used 63 vCPU-hours.", "Its runs, timed or not, include those on the perfect crystal."]}}